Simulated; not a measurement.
{"material": "amorphous W₅₃Y₄₇", "nominal_atomic_percent": {"W": 53.0, "Y": 47.0}, "how_its_cells_were_made": "The learned potential PET-MAD-S 1.6 cooled 6 melts of about 100 atoms (starting temperature 2400 to 2700 K) at 19 to 21 K/ps, with its pressure corrected to DFT's, to 45% of their starting temperature, and then to 300 K in a few ps. VASP, in r²SCAN at one k-point, without spin, then relaxed each glass's atoms and volume at 0 K. So fast a quench leaves more disorder than a real glass has, and the composition may really crystallise or unmix.", "caution": "Some of these results are doubtful; see the notes after them.", "cell": "Number 2 of 6. One cell's values scatter about the glass's.", "atoms_in_the_cell": {"W": 54, "Y": 48}, "structure": {"method": "A learned potential's quench, relaxed in r²SCAN by VASP.", "cubic_cell_side_angstrom": 13.428, "positions_angstrom": {"W": [[11.38, 2.86, 5.77], [2.33, 7.69, 11.48], [9.34, 7.6, 0.86], [2.11, 1.47, 11.61], [5.43, 13.28, 0.55], [4.95, 5.46, 1.48], [3.6, 3.56, 13.25], [5.24, 10.99, 10.19], [2.57, 11.64, 9.4], [3.66, 9.04, 9.31], [9.16, 4.74, 4.46], [13.02, 7.19, 10.43], [4.28, 6.65, 9.71], [5.48, 8.3, 11.49], [9.26, 5.4, 12.31], [6.82, 4.33, 2.93], [1.13, 12.51, 11.35], [7.23, 3.86, 13.31], [5.65, 13.18, 5.03], [8.53, 2.46, 2.23], [6.25, 2.08, 4.21], [7.69, 1.2, 13.3], [7.19, 9.17, 0.44], [5.29, 10.83, 12.9], [0.2, 6.75, 12.94], [4.3, 0.48, 2.86], [7.48, 0.13, 2.7], [3.76, 12.89, 11.82], [5.63, 2.41, 1.47], [3.19, 3.74, 2.25], [11.48, 5.73, 0.67], [2.62, 6.15, 0.42], [9.76, 10.03, 13.03], [8.36, 7.92, 11.62], [4.57, 8.25, 0.47], [0.97, 9.48, 9.76], [11.44, 11.18, 1.17], [7.76, 11.83, 0.34], [2.22, 12.5, 7.06], [6.93, 6.52, 13.41], [1.68, 9.88, 7.34], [4.6, 5.78, 12.18], [8.12, 13.06, 5.31], [11.48, 5.3, 5.68], [2.93, 10.21, 11.78], [6.63, 12.97, 11.4], [9.73, 13.28, 1.04], [9.05, 5.07, 1.65], [3.03, 1.2, 0.53], [11.79, 8.54, 1.13], [11.82, 4.99, 11.55], [11.05, 7.65, 12.09], [8.89, 2.18, 4.88], [7.62, 10.46, 11.32]], "Y": [[13.2, 0.2, 5.84], [12.48, 1.63, 10.78], [12.91, 11.9, 8.71], [12.35, 8.15, 7.54], [10.47, 2.72, 13.28], [7.19, 10.11, 5.5], [9.19, 7.38, 6.33], [2.66, 11.77, 1.09], [6.82, 1.83, 7.22], [1.67, 6.67, 8.24], [10.29, 9.69, 9.86], [5.63, 10.91, 2.62], [8.5, 2.34, 10.53], [4.01, 4.02, 8.38], [1.44, 8.91, 1.2], [1.73, 4.67, 10.92], [12.59, 4.26, 8.42], [4.71, 11.08, 7.15], [10.06, 6.42, 9.5], [11.53, 3.46, 2.96], [4.35, 7.78, 6.66], [5.25, 2.27, 11.48], [10.03, 12.71, 11.54], [6.68, 5.22, 6.31], [7.13, 7.4, 3.2], [0.58, 5.96, 2.56], [0.53, 3.56, 0.28], [9.39, 4.04, 7.55], [4.12, 4.78, 4.74], [10.35, 10.92, 6.24], [1.47, 1.38, 8.62], [10.89, 7.19, 3.56], [12.9, 10.51, 3.65], [0.85, 4.04, 5.5], [12.96, 10.11, 12.2], [10.72, 0.06, 3.63], [1.27, 1.43, 3.13], [2.76, 11.4, 4.45], [0.92, 7.75, 5.1], [10.35, 0.79, 7.59], [3.7, 7.82, 3.25], [7.85, 12.07, 8.53], [6.92, 5.4, 10.2], [9.19, 10.4, 2.79], [4.63, 0.34, 8.97], [6.96, 8.58, 8.82], [13.09, 0.08, 0.42], [3.47, 1.56, 5.79]]}}, "density": {"method": "The volume that VASP's r²SCAN gave after the learned potential's quench.", "known_error": "Against 31 measured amorphous metals it was 3% high on average, and its root-mean-square error in a change was 9%.", "g_per_cm3": 9.74}, "resistivity": {"method": "Calculated by the Kubo–Greenwood formula, in r²SCAN without spin, by our plane-wave PAW DFT code, at 500 eV on a shifted 3×3×3 mesh. The formula's delta function is broadened to a half-width of 0.1 eV at 1/e of its height. The conductivity is averaged over the axes. The structure is VASP's relaxed one, with no thermal motion, so the temperature enters only by the Fermi function. Spin–orbit coupling, localisation beyond the cell, and a real sample's impurities, voids and surfaces are left out.", "known_error": "It narrowly missed our bar on 93 measured amorphous metals with under 40% of Mn, Fe and Co. It was about 10% low on average, and the root-mean-square error of the logarithm was 26% (32% among films), against 53% for one constant. By a split made afterwards, the 71 that are based on transition metals give 21% against 28%, with 83% of clearly different pairs in the right order, where our bar is 85%. All ten that measure over 300 µΩ cm came out at 0.4 to 0.7 of that. Only one of the 93 held nitrogen, and none was a boride or phosphide of an early transition metal.", "cautions": ["Some of these results are doubtful; see the notes after them."], "at_300_k_microohm_cm": 200.0, "at_other_broadenings_microohm_cm": {"0.05 eV": 197.0, "0.2 eV": 194.0, "0.4 eV": 187.0}, "notes_on_the_results": {"cautions": ["In this cell, the program found no broadening at which the conductivity is level at 300 K.", "Among the checked alloys that were calculated at 100 to 200 µΩ cm, one constant did as well as this method (22%), so a small difference from another such alloy may not be real."]}}, "density_of_states": {"method": "Our sums over the same levels, in r²SCAN without spin, by our plane-wave PAW DFT code, each broadened by exp(−x²/s²) with s = 0.15 eV, and counting both spins.", "known_error": "It wasn't checked against measurements. A measured Sommerfeld coefficient is larger than the bare one, by the electrons' coupling to vibrations and spins.", "at_the_fermi_level_per_ev_and_atom": 0.94}, "notes_on_the_results": {"caution": ["Some or all of this alloy's cells have partly unmixed, into domains about as wide as a cell. So the values can depend on the cell's size, and needn't be a uniform glass's."]}, "run_times": ["r²SCAN ground state and Kubo–Greenwood sums in our DFT code (102 atoms): 447 s on 16 vCPUs (AMD EPYC)."]}